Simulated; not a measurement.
{"formula": "Bi6HfO8(PO4)2", "space_group": "C2", "property": "point defect", "of": {"defect": "interstitial H"}, "method": {"name": "HSE06 supercell at one k-point, with the atoms held where r²SCAN left them after a search in PBEsol, and corrected for its size", "program": "VASP 6.6.1, with our DFT code for the band gap and the permittivities, and pydefect 0.10.1 for the correction", "known_error": "Hydrogen's levels were 0.09 eV from measured ones on average in eight semiconductors, though in wide gaps it came out deep where a shallow state is also seen."}, "notes": ["Charges from +1 to −1 were calculated, in a supercell of 75 atoms whose images lie 11.3 Å apart. There, at one mean-value k-point, away from Γ, VASP relaxed ten defect structures with PBEsol, and then, with r²SCAN, the best at each charge that the defect held. A relaxation stops, often at its first step in the second functional, once it is predicted to gain under 4 meV more in the first or 8 meV in the second, and that gain is counted. One that runs out of steps may have up to 50 meV left. The size correction (after Kumagai and Oba) uses a static permittivity of 19 to 47 by axis.", "Only its likeliest places were calculated, so a lower one may have been missed. Only the nearest neighbours are listed, so longer bonds may be left out.", "In such a compound of Bi, HSE06's gap may be too wide as well as too narrow, and the levels' depths err with it.", "The remaining notes are on the crystal's structure and ground state.", "With spin–orbit coupling a gap in r²SCAN is usually too narrow, so it needn't be nearer the real one than the gap without."], "values": {"host_band_gap_eV": 4.11, "stable_charges": [1, -1], "transition_levels": [{"charges": "+1/-1", "above_valence_band_eV": 3.64, "below_conduction_band_eV": 0.47}]}, "structure": {"cell": {"a": 15.581, "b": 5.458, "c": 11.429, "beta": 132.78}, "sites": [["Bi", "4c", 0.0089, 0, 0.3503], ["Bi", "4c", 0.1654, 0.4974, 0.6786], ["Bi", "4c", 0.1799, 0.5556, 0.0174], ["Hf", "2a", 0, 0.9827, 0], ["P", "4c", 0.1326, 0.4794, 0.2774], ["O", "2b", 0, 0.2493, 0.5], ["O", "2b", 0, 0.7638, 0.5], ["O", "4c", 0.0507, 0.6972, 0.166], ["O", "4c", 0.0683, 0.2427, 0.172], ["O", "4c", 0.1383, 0.4644, 0.4144], ["O", "4c", 0.1465, 0.7367, 0.8189], ["O", "4c", 0.1474, 0.2304, 0.8142], ["O", "4c", 0.1529, 0.9294, 0.058], ["O", "4c", 0.2486, 0.5017, 0.318]], "relaxed_in": "r²SCAN", "starting_structure": "a guess, made by putting other elements into another crystal's structure, and relaxing or resizing it with learned potentials"}, "ground_state": {"method": "r²SCAN", "program": "our DFT code", "energy_above_hull_meV_per_atom": 0, "magnetic_order": "none"}, "notes_on_the_results": {"notes": ["VASP then ran HSE06 on three of the defect's structures and on the perfect cell, with the atoms held. Those are the states that were stable in r²SCAN or might become so, and the hybrid hasn't tested any other charge. The valence-band top is the perfect cell's highest level, moved by r²SCAN's step from its k-point to the true top, and the gap of 4.1 eV is HSE06's by our DFT code. These values leave out spin–orbit coupling, which narrows the ground state's gap by 0.35 eV.", "As the Fermi level rises through the gap, the defect's charge goes from +1 to −1. (+1/−1) lies 3.64 eV above the valence-band top and 0.47 eV below the conduction-band bottom. It takes more than one electron at once (negative U), and there the charge 0 lies 0.46 eV higher by a hydrogen-like estimate.", "Counting from the valence-band top, the study from r²SCAN's energies, in the same gap, has (+1/−1) at 3.46 eV.", "At a charge of +1, it has 1 O at 0.99 Å. At a charge of −1, it has 1 Hf at 1.93 Å, 1 Bi at 2.08 Å and 2 O at 2.25 to 2.30 Å.", "The remaining notes are on the crystal's structure and ground state.", "Without spin–orbit coupling, a wide gap in r²SCAN of an oxide of Bi is typically within about 10% of the measured edge of absorption."]}, "run_times": {"this_property": ["Our DFT code, r²SCAN single point (25 atoms, 24 k-points): 18 s on 4 vCPUs (AMD EPYC).", "Our DFT code, HSE06 single point with band energies (25 atoms, 24 k-points, bands at 1 k-point): 2.7 min on 16 vCPUs (AMD EPYC).", "Our DFT code, r²SCAN single point with band energies (25 atoms, 72 k-points, bands at 4 k-points): 15 s on 16 vCPUs (AMD EPYC).", "Our DFT code, r²SCAN DFPT Γ-point phonons, permittivity and Born charges with their ground state (25 atoms, 24 k-points, further k-points of its own for the field's response): 1.8 min on 16 vCPUs (AMD EPYC).", "Our DFT code, r²SCAN DFPT Γ-point phonons with their ground state (25 atoms, 120 k-points): 4.3 min on 16 vCPUs (AMD EPYC).", "pydefect, finite-size charge corrections, 12 runs: 2 to 3 s each on 4 vCPUs, summing to 29 s.", "Its runs, timed or not, include those on the perfect crystal, and the semilocal search for the defect's structures."]}}